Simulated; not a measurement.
{"formula": "Na2U3Se8", "space_group": "C2/m", "property": "Bader charges", "method": {"name": "r²SCAN+rVV10, with Bader's analysis of the density", "program": "our DFT code", "known_error": "In our tests on over 100 crystals, our DFT code's and VASP's mean charges of an element differed by 0.01 e in the median, and by about 0.3 e at most, in perchlorates, where our DFT code's match a calculation with all the electrons."}, "notes": ["A Bader charge is not an oxidation state: in a salt it's usually smaller, and in an alloy it also counts how the atoms share the space.", "Our own script averages the atoms' charges, and gives any maximum of the density on a bond between two like atoms of a non-metal or metalloid to those atoms.", "The values leave out spin–orbit coupling.", "The remaining notes are on the crystal's structure and ground state.", "A partly filled 5f shell has several states in r²SCAN, and a calculation can end in one that is up to 0.1 eV per atom above the lowest, with another gap and another ranking of the magnetic orders.", "The ground state's moments on uranium are the spins alone, without the orbital moments that spin–orbit coupling brings. The real moments on uranium, and their order, may be quite different, or they may vanish.", "r²SCAN puts the filled 5f levels of uranium too high and the empty ones too low, so the real gap may be much wider than r²SCAN's.", "r²SCAN+rVV10 can choose the wrong magnetic order, or give one to a crystal that really has none."], "caution": "The crystal's structure or ground state is in some doubt; see the notes after the results.", "structure": {"cell": {"a": 14.121, "b": 8.316, "c": 7.11, "beta": 107.31}, "sites": [["Na", "4i", 0.2713, 0, 0.8564], ["U", "2a", 0, 0, 0], ["U", "4h", 0, 0.2585, 0.5], ["Se", "4i", 0.1107, 0, 0.397], ["Se", "4i", 0.3832, 0, 0.5644], ["Se", "8j", 0.1108, 0.2326, 0.8935]], "relaxed_in": "r²SCAN+rVV10", "starting_structure": "a calculated one from the Alexandria database"}, "values": {"mean_charges_e": {"Na": 0.87, "U": 2.0, "Se": -0.97}, "mean_basin_volumes_Å3": {"Na": 10.7, "U": 20.2, "Se": 39.2}}, "ground_state": {"method": "r²SCAN+rVV10", "program": "our DFT code", "energy_above_hull_meV_per_atom": 86, "magnetic_order": "ferrimagnetic", "kind_of_order_is_decided_in_this_method": false}, "notes_on_the_results": {"notes": ["The remaining notes are on the crystal's structure and ground state.", "The magnetic order is undecided, since the lowest states are too close to rank with confidence."]}, "run_times": {"this_property": ["Our DFT code, r²SCAN+rVV10 single point with Bader charges (13 atoms, 288 k-points, spin-polarised): 4.2 min on 16 vCPUs (Intel Xeon)."]}}